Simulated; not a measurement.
{"formula": "C28H22Cl2CuN6O2S2", "space_group": "P-1", "property": "relaxed structure and formation energy", "method": {"name": "r²SCAN+rVV10", "program": "dft", "known_error": "On molecular and organic crystals with hydrogen in our tests, none with a Hubbard U, it put 14 formation energies 0.1 eV per atom below their measured enthalpies, and made volumes 5% too small, on average. Its competing phases and elements may have used any of our builds. Put on one zero, their energies agreed within 0.13 meV per atom in nine of ten, but about one magnetic run in fifty ended in another state."}, "notes": ["DFT took every step of the relaxation. No distortion of lower symmetry was looked for, except any that an order of spins or orbitals brings, so the crystal may be unstable against one.", "The hull is built from a list of measured and predicted phases of these elements, in the same method. Most of those were relaxed by a learned potential and then loosely by DFT, which in a few left the potential's cell as it was.", "In our tests the cohesive energies of 22 transition metals missed by 0.4 eV per atom on average, and a compound carries its elements' errors in proportion.", "The formation energy leaves out zero-point energy, which matters with so much hydrogen.", "The cohesive energy is relative to free atoms, and not to free molecules.", "An organic compound can lie far above the hull and still keep, since its bonds change only over high barriers.", "The groups are judged by their atoms' distances, and leave out bonds to metals.", "A label such as C1 counts that element's sites, in the structure's order.", "The formation energy is relative to fcc Cu, graphite, O₂ molecules, N₂ molecules, H₂ molecules, orthorhombic S₈ and Cl₂ molecules.", "Our list of phases has no other structure of this formula, so none was compared.", "r²SCAN binds monovalent Cu in halides too weakly against divalent Cu and the metal, by 0.3 to 0.5 eV for each Cu atom in our tests against measurement. So it makes the real CuCl, CuBr and CuI unstable, and halides with less Cu too stable.", "Without a U, the gap in r²SCAN+rVV10 of a compound with moments on an open d shell can be several times too narrow.", "r²SCAN+rVV10 can choose the wrong magnetic order, or give one to a crystal that really has none."], "caution": "Some of these results are doubtful; see the notes after them.", "structure": {"cell": {"a": 8.006, "b": 8.361, "c": 10.792, "alpha": 77.99, "beta": 75.22, "gamma": 72.41}, "sites": [["Cu", "1a", 0, 0, 0], ["C", "2i", 0.006, 0.7211, 0.6986], ["C", "2i", 0.0621, 0.2607, 0.516], ["C", "2i", 0.0899, 0.7047, 0.8813], ["C", "2i", 0.0911, 0.1877, 0.4045], ["C", "2i", 0.1538, 0.1764, 0.6137], ["C", "2i", 0.2034, 0.6347, 0.0603], ["C", "2i", 0.2151, 0.0304, 0.3906], ["C", "2i", 0.2454, 0.651, 0.1743], ["C", "2i", 0.2756, 0.0193, 0.6], ["C", "2i", 0.3074, 0.9473, 0.4883], ["C", "2i", 0.3452, 0.5108, 0.2414], ["C", "2i", 0.3632, 0.344, 0.078], ["C", "2i", 0.3889, 0.5187, 0.3662], ["C", "2i", 0.4051, 0.3561, 0.1903], ["O", "2i", 0.0924, 0.5663, 0.6968], ["N", "2i", 0, 0.1963, 0.2054], ["N", "2i", 0.1055, 0.7578, 0.9849], ["N", "2i", 0.2625, 0.4824, 0.0159], ["H", "2i", 0.033, 0.6169, 0.4748], ["H", "2i", 0.1326, 0.2323, 0.7003], ["H", "2i", 0.1969, 0.7737, 0.2074], ["H", "2i", 0.2397, 0.978, 0.3018], ["H", "2i", 0.3457, 0.9563, 0.6775], ["H", "2i", 0.3384, 0.6463, 0.3919], ["H", "2i", 0.3291, 0.4337, 0.4445], ["H", "2i", 0.407, 0.8273, 0.4768], ["H", "2i", 0.4039, 0.228, 0.0355], ["H", "2i", 0.4664, 0.5226, 0.6398], ["H", "2i", 0.4848, 0.2438, 0.2391], ["S", "2i", 0.197, 0.4907, 0.8663], ["Cl", "2i", 0.2799, 0.0397, 0.9269]], "relaxed_in": "r²SCAN+rVV10", "before_relaxation": {"source": "a measured one from the Crystallography Open Database", "space_group": "P-1", "cell": {"a": 8.158, "b": 8.426, "c": 11.183, "alpha": 78.72, "beta": 76.86, "gamma": 71.51}, "sites": [["Cu", "1a", 0, 0, 0], ["C", "2i", 0.0025, 0.7227, 0.7061], ["C", "2i", 0.0704, 0.2569, 0.5012], ["C", "2i", 0.0896, 0.7037, 0.8831], ["C", "2i", 0.0953, 0.1841, 0.3949], ["C", "2i", 0.1602, 0.1718, 0.5962], ["C", "2i", 0.2044, 0.6309, 0.057], ["C", "2i", 0.2132, 0.0261, 0.3842], ["C", "2i", 0.2475, 0.6443, 0.1673], ["C", "2i", 0.2736, 0.0164, 0.5855], ["C", "2i", 0.3027, 0.9429, 0.4801], ["C", "2i", 0.3492, 0.5046, 0.2305], ["C", "2i", 0.3652, 0.3403, 0.0725], ["C", "2i", 0.3975, 0.5118, 0.3508], ["C", "2i", 0.4085, 0.3512, 0.1795], ["O", "2i", 0.0855, 0.5685, 0.704], ["N", "2i", 0.0007, 0.1952, 0.2013], ["N", "2i", 0.1061, 0.7561, 0.9836], ["N", "2i", 0.262, 0.4797, 0.0126], ["H", "2i", 0.0074, 0.6361, 0.4916], ["H", "2i", 0.1427, 0.2211, 0.6672], ["H", "2i", 0.2078, 0.7473, 0.1981], ["H", "2i", 0.2323, 0.9763, 0.3132], ["H", "2i", 0.3327, 0.9585, 0.6502], ["H", "2i", 0.3438, 0.6231, 0.3739], ["H", "2i", 0.3567, 0.4312, 0.4142], ["H", "2i", 0.3828, 0.8369, 0.4733], ["H", "2i", 0.4054, 0.2386, 0.0399], ["H", "2i", 0.4772, 0.5143, 0.6588], ["H", "2i", 0.4787, 0.256, 0.2204], ["S", "2i", 0.1939, 0.4897, 0.8688], ["Cl", "2i", 0.2663, 0.0417, 0.9196]]}}, "values": {"formation_energy_eV_per_atom": -0.098, "energy_above_hull_meV_per_atom": 239, "cohesive_energy_eV_per_atom": 5.09, "band_gap_eV": 1.46, "gap_is_direct": false, "least_direct_gap_eV": 2.0, "density_g_per_cm3": 1.7, "volume_Å3_per_atom": 10.46, "magnetic_order": "ferromagnetic", "kind_of_order_is_decided_in_this_method": false, "net_moment_μB_per_formula_unit": 1.0, "covalent_groups_of_non_metals_per_formula_unit": {"C14H11N3OS": 2}, "dimensions_of_bonding": 0, "is_polar": false, "nearest_neighbours_Å": {"C–H": 1.08, "C–O": 1.27, "C–N": 1.32, "C–C": 1.37, "C–S": 1.76, "Cu–N": 1.97, "Cu–Cl": 2.28}, "neighbours": {"Cu": "2 N at 1.97 Å (180° apart) and 2 Cl at 2.28 Å [CuN₂Cl₂ square]", "C1": "1 O at 1.27 Å, 1 N at 1.34 Å and 1 C at 1.47 Å", "C2, C5, C7, C8, C9, C10 and C14": "1 H at 1.08 Å and 2 C at 1.37 to 1.41 Å (C–C–C 119 to 121°)", "C3": "2 N at 1.32 and 1.33 Å (123° apart) and 1 S at 1.76 Å", "C4 and C11": "3 C at 1.38 to 1.49 Å", "C6": "2 N at 1.35 and 1.36 Å and 1 C at 1.40 Å", "C12": "1 H at 1.08 Å, 1 N at 1.35 Å and 1 C at 1.37 Å (N–C–C 119°)", "C13": "3 H at 1.09 Å and 1 C at 1.49 Å", "O": "1 C at 1.27 Å and 1 S at 2.10 Å (C–O–S 106°)", "N1": "2 C at 1.32 and 1.34 Å (112° apart)", "N2": "2 C at 1.33 and 1.35 Å (113° apart) and 1 Cu at 1.97 Å", "N3": "2 C at 1.35 and 1.36 Å (122° apart) and 1 S at 1.80 Å", "H1, H2, H3, H4, H5, H6, H7, H8, H9, H10 and H11": "1 C at 1.08 to 1.09 Å", "S": "1 C at 1.76 Å, 1 N at 1.80 Å (C–S–N 85°) and 1 O at 2.10 Å", "Cl": "1 Cu at 2.28 Å"}, "lowest_mixture_of_other_formulas": [{"formula": "C", "share_of_atoms": 0.429}, {"formula": "NH4Cl", "space_group": "P-43m", "share_of_atoms": 0.191, "formation_energy_eV_per_atom": -0.706, "structure_is_from": "the Materials Project"}, {"formula": "(NH4)2S", "space_group": "Fm-3m", "share_of_atoms": 0.175, "formation_energy_eV_per_atom": -0.377, "structure_is_from": "OQMD"}, {"formula": "NH4CH2O2N", "space_group": "Ibam", "share_of_atoms": 0.175, "formation_energy_eV_per_atom": -0.731, "structure_is_from": "the Materials Project"}, {"formula": "CuS", "space_group": "R-3m", "share_of_atoms": 0.032, "formation_energy_eV_per_atom": -0.291, "structure_is_from": "our own calculations"}], "energy_above_that_mixture_meV_per_atom": 239}, "measured": ["Measured at 294 K: a = 8.158 Å, b = 8.426 Å, c = 11.183 Å, α = 78.72°, β = 76.86° and γ = 71.51° (Adhami et al., Dalton transactions, 2014; COD 7029642). The relaxed volume is 6.3% smaller. In the measured cell, the relaxed fractional coordinates put every atom but H within 0.20 Å of its measured place, and every H within 0.39 Å. A measured place of H is often rough, above all where it was found with X-rays, which hardly see H and put it too near the atom that it is bonded to."], "notes_on_the_results": {"notes": ["Another state ties with parallel spins, which are shown by convention.", "Its volume ends 6% smaller than in the measured structure from which it began. The calculation leaves out thermal and zero-point expansion.", "The strongest bonds, judged by their lengths, form separate CuC₂₈O₂N₆H₂₂S₂Cl₂ groups, and the shortest contact between those is H–H at 2.02 Å. Between atoms other than H it is C–C at 3.31 Å.", "Started from a learned potential's guess instead, DFT ends with 62 of the 63 atoms over 0.15 Å from the places that are given, by up to 0.63 Å for H, in a cell that is strained by up to 17%. That is 29 meV higher for all 63 atoms together, though on another k-mesh.", "The CuS in the mixture lies 8 meV per atom below a measured form, which is in space group P6_3/mmc (COD 9009723).", "The magnetic order is undecided, since the lowest states are too close to rank with confidence. The spins lie 8.0 Å or more apart and hardly couple, so they would be paramagnetic at all but the lowest temperatures.", "The gap depends on the order: in r²SCAN+rVV10 and on the same k-points, another state, with opposed spins and no net moment, has a gap that is 0.07 eV wider.", "The band gap runs from the top of the valence bands at the zone-boundary point k = (0.5, 0, 0) in the majority spin to the bottom of the conduction bands at a point near k = (0.05, 0.3, 0.05) in the other. The least direct gap within one spin lies at the zone-boundary point k = (0, 0, 0.5). Here k is in the reciprocal axes of the conventional cell."]}, "run_times": {"relaxation_and_ground_state": ["The learned potential PET-MAD, first guess at the structure, which DFT may not use (63 atoms): 64 s on 4 vCPUs (AMD EPYC).", "r²SCAN+rVV10 single point, 33 runs: from 6 s (63 atoms, 12 k-points, light settings) to 44 s (126 atoms, 6 k-points, spin-polarised, light settings) on 16 vCPUs, summing to 8.8 min.", "r²SCAN+rVV10 relaxation, 9 runs (spin-polarised): from 20 s (63 atoms, 18 k-points, 2 steps) to 84 s (126 atoms, 36 k-points, 2 steps) on 16 vCPUs (AMD EPYC), summing to 8.9 min.", "r²SCAN+rVV10 single point with band energies, 3 runs (63 atoms, 80 k-points, spin-polarised): from 51 s (bands at 30 k-points) to 87 s (bands at 60 k-points) on 16 vCPUs (AMD EPYC), summing to 3.6 min.", "Together these used 5.8 vCPU-hours."]}}